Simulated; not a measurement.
{"formula": "Ru2ZnSi", "space_group": "Cmcm", "property": "Bader charges", "method": {"name": "r²SCAN, with Bader's analysis of the density", "program": "our DFT code", "known_error": "In our tests on over 100 crystals, our DFT code's and VASP's mean charges of an element differed by 0.01 e in the median, and by about 0.3 e at most, in perchlorates, where our DFT code's match a calculation with all the electrons."}, "notes": ["A Bader charge is not an oxidation state: in a salt it's usually smaller, and in an alloy it also counts how the atoms share the space.", "Our own script averages the atoms' charges, and gives any maximum of the density on a bond between two like atoms of a non-metal or metalloid to those atoms.", "Electrons between the atoms, as in an electride, count as an atom's unless the density has a maximum there."], "values": {"mean_charges_e": {"Ru": -0.56, "Zn": 0.43, "Si": 0.7}, "mean_basin_volumes_Å3": {"Ru": 15.5, "Zn": 10.0, "Si": 10.2}}, "structure": {"cell": {"a": 6.014, "b": 8.346, "c": 4.087}, "sites": [["Ru", "8g", 0.2302, 0.126, 0.25], ["Zn", "4c", 0, 0.3886, 0.25], ["Si", "4c", 0, 0.8591, 0.25]], "relaxed_in": "r²SCAN", "starting_structure": "a calculated one from the Alexandria database"}, "ground_state": {"method": "r²SCAN", "program": "our DFT code", "energy_above_hull_meV_per_atom": 32, "magnetic_order": "none"}, "run_times": {"this_property": ["Our DFT code, r²SCAN single point with Bader charges (8 atoms, 864 k-points): 29 s on 4 vCPUs (AMD EPYC)."]}}